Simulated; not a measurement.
{"formula": "BS", "space_group": "P-3m1", "property": "orbital make-up of the electronic states", "method": {"name": "r²SCAN+rVV10, with Löwdin's projections of the states", "program": "our DFT code", "known_error": "In our tests on 61 crystals, our DFT code and VASP agreed within 0.05 eV on a centre and 1 point on a share nine times in ten, but another choice of orbitals often changes a share by 10 to 60% of itself, and typically moves a centre by 0.1 eV, or by 0.3 for an early metal's d and 0.7 for a metal's p."}, "notes": ["Our DFT code projects the states on free atoms' orbitals, made orthogonal by Löwdin's method, and our own script averages over energy, so counts and shares are approximate.", "A shell's centre is the mean energy of the middle 80% of its filled states, over all its element's atoms, and its marks are the means around their 10% and 90% points. Its count includes its share of the bonds, so a formally empty shell has one too.", "Energies are from the valence-band top, and states are counted down to −17 eV. A shell may have gaps between its marks, so its centre is a mean and needn't be a level. Weight in a distant band can pull a mark far out, and the centre too.", "The shares of the highest filled and the lowest empty state are means over any states that are degenerate with them. Those within 0.3 eV can differ, since a flatter band nearby can outweigh that state.", "The remaining notes are on the crystal's structure and ground state.", "The gap in r²SCAN+rVV10 is typically 20 to 30% too narrow, by our tests."], "caution": "Some of these results are doubtful; see the notes after them.", "values": {"filled_shells": {"B 2p": {"electrons_per_atom": 2.3, "centre_eV": null, "lower_mark_eV": null, "upper_mark_eV": -2.2}, "S 3p": {"electrons_per_atom": 4.1, "centre_eV": -4.91, "lower_mark_eV": -9.2, "upper_mark_eV": -2.1}}, "shares_within_0.3_eV_of_the_valence_band_top_percent": {"S 3p": 60, "B 2p": 33, "the rest": 7}, "shares_within_0.3_eV_of_the_conduction_band_bottom_percent": {"B 2p": 37, "S 3p": 18, "the rest": 45}, "shares_of_the_highest_filled_state_percent": {"S 3p": 62, "B 2p": 33, "the rest": 5}, "shares_of_the_lowest_empty_state_percent": {"B 2p": 41, "S 3p": 21, "the rest": 37}}, "structure": {"cell": {"a": 3.051, "c": 6.908}, "sites": [["B", "2c", 0, 0, 0.1229], ["S", "2d", "1/3", "2/3", 0.2437]], "relaxed_in": "r²SCAN+rVV10", "starting_structure": "a calculated one from the Alexandria database"}, "ground_state": {"method": "r²SCAN+rVV10", "program": "our DFT code", "energy_above_hull_meV_per_atom": 0, "magnetic_order": "none"}, "notes_on_the_results": {"notes": ["Part of B 2p lies far down, among the s bands, which pull its lower mark down to −15.1 eV, and can pull its centre too, which comes out at −6.42 eV, so neither is given as a value.", "The rest of the states lies in shells that aren't named, such as most elements' outer s, or in no orbital, as between the atoms. At the conduction-band bottom it is so large that the named shells are a poor description."]}, "run_times": {"this_property": ["Our DFT code, r²SCAN+rVV10 single point with density of states (4 atoms, 400 k-points, 3,528-point k-mesh for the density of states): 8 s on 4 vCPUs (AMD EPYC)."]}}